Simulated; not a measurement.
{"formula": "Sc4SbS3", "space_group": "P6_3/mmc", "property": "plasma frequency and Fermi velocity", "method": {"name": "r²SCAN", "program": "The DFT code and BoltzTraP2 26.3.1", "known_error": "In our tests on 28 metals, its plasma frequencies missed the measured ones by 13% in the median and were mostly too high, most of all in the magnets Fe and FeSn, at 1.7 and 2.6 times the measured."}, "notes": ["BoltzTraP2 interpolated the bands from 456 irreducible k-points. The sums over the Fermi surface are at 300 K, without spin–orbit coupling. The plasma frequency is Drude's, unscreened. All electrons are taken to have one mean free path λ, which isn't calculated. Correlations that make electrons heavier are left out."], "values": {"plasma_frequency_eV": 3.43, "rms_fermi_velocity_1e5_m_per_s": 3.94, "resistivity_times_mean_free_path_1e-16_ohm_m2": 17.8, "lowest_plasma_frequency_eV": 1.63, "highest_plasma_frequency_eV": 4.04, "resistivity_times_mean_free_path_along_best_axis_1e-16_ohm_m2": 13.1, "resistivity_times_mean_free_path_along_worst_axis_1e-16_ohm_m2": 62.3}, "structure": {"cell": {"a": 3.768, "c": 25.195}, "sites": [["Sc", "4e", 0, 0, 0.1745], ["Sc", "4f", "1/3", "2/3", 0.0597], ["Sb", "2c", "1/3", "2/3", 0.25], ["S", "2a", 0, 0, 0], ["S", "4f", "1/3", "2/3", 0.6173]], "relaxed_in": "r²SCAN", "starting_structure": "a calculated one from the Alexandria database"}, "ground_state": {"method": "r²SCAN", "program": "dft", "energy_above_hull_meV_per_atom": 33, "magnetic_order": "none"}, "notes_on_the_results": {"notes": ["The plasma frequency is 4.04 eV in the ab plane and 1.63 along c, with a root mean square of 3.43.", "The resistivity times λ is 13.1 × 10⁻¹⁶ Ω m² in the ab plane and 62.3 along c, with a harmonic mean of 17.8."]}, "run_times": {"this_property": ["r²SCAN single point with band energies, 7 runs (16 atoms, 242 k-points): from 10 s (bands at 38 k-points) to 29 s (bands at 456 k-points) on 16 vCPUs, summing to 2.4 min.", "BoltzTraP2, band interpolation and Boltzmann transport, 4 runs (16 atoms): from 5 s (16 bands, 38 irreducible k-points) to 7 s (16 bands, 456 irreducible k-points) on 4 vCPUs (Intel Xeon), summing to 22 s.", "Together these used 40 vCPU-minutes."]}}